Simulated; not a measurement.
{"formula": "BN0.929As0.071", "space_group": "P6_3/mmc", "property": "random alloy", "of": {"alloy": "BN1-xAsx", "x": 0.071}, "method": {"name": "r²SCAN+rVV10 on a special quasirandom cell of 112 atoms, at 0 K and without the entropy of mixing; the gap is HSE06's without spin–orbit coupling, self-consistent on one k-point, plus what a dense mesh adds in the end members, and with degenerate band edges averaged", "program": "The DFT code, and icet 4.0 for the arrangement"}, "notes": ["In our tests two codes' mixing energies differed by up to 1.3 meV per atom, which here would be 0.04 eV in the interaction parameter.", "The cell holds only 4 As atoms, so it is a rough stand-in for a random alloy.", "The distances are means over each shared site's 3 nearest atoms in the structure that is given, and leave out any bond that the cell has formed since.", "Our list of phases has no other structure of this formula, so none was compared.", "Coordinates of k are in the reciprocal axes of the conventional cell."], "caution": "Some of these results are doubtful; see the notes after them.", "structure": {"cell": {"a": 2.496, "c": 8.731}, "sites": [["B", "2c", "1/3", "2/3", 0.25], [{"N": 0.929, "As": 0.071}, "2d", "1/3", "2/3", 0.75]], "relaxed_in": "r²SCAN+rVV10", "starting_structure": "one between the relaxed BN and BAs, both begun in the structure of BN, which is a measured one from the Crystallography Open Database"}, "values": {"band_gap_eV": 4.09, "band_gap_with_spin_orbit_eV": 4.09, "gap_type": null, "bowing_at_this_x_eV": null, "end_members_gaps_in_this_structure_eV": {"BN": 5.52, "BAs": 1.01}, "mixing_energy_meV_per_atom": 78.7, "interaction_parameter_eV_per_shared_site": 2.374, "formation_energy_eV_per_atom": -1.206, "density_g_per_cm3": 2.16, "volume_Å3_per_atom": 11.22, "volume_above_vegards_law_percent": 24.8, "mean_lengths_of_the_given_structures_bonds_Å": {"B–N": 1.45, "B–As": 1.97}}, "ground_state": {"method": "r²SCAN+rVV10", "program": "dft", "energy_above_hull_meV_per_atom": 111}, "notes_on_the_results": {"notes": ["The cell didn't keep the structure that is given, since its atoms moved up to 2.0 Å from their sites and it was strained by 18%, so its values are those of a distorted form.", "The valence top has only 5% of its weight near k = (0.33, 0.33, 0.34) and the conduction bottom has only 11% of its weight at M. So the gap is neither direct nor indirect, and may be that of an impurity level within BN's gap.", "The bowing has no value, since a band edge is unlike the end members'. Taken as they stand, the gaps would give 17.81 eV.", "That figure is of the gap from near k = (0.33, 0.33, 0.34) to M, which is 5.59 eV in BN and 1.23 in BAs.", "Among measured and predicted phases the hull is of BN (P6_3/mmc), B6As (R-3m) and As, and lies 32 meV per atom below the end members in this structure, from which the mixing energy is taken.", "The structure is the supercell's average, in BN's symmetry, and the atoms lie up to 1.98 Å from its sites. A learned potential took the relaxation's first steps, and DFT finished it.", "The formation energy is relative to α-rhombohedral B, N₂ molecules and grey As."], "on_the_method": {"known_error": "In our tests on crystals other than halides to which it gave 4 to 6 eV, HSE06 missed 14 measured band gaps by 0.4 eV on average, nearly always too narrow, and 28 edges of absorption by as much, either way."}}, "run_times": {"this_property": ["r²SCAN+rVV10 single point, 5 runs (4 atoms): from 3 s (224 k-points) to 9 s (147 k-points, spin-polarised) on 4 vCPUs (AMD EPYC), summing to 29 s.", "r²SCAN+rVV10 relaxation, 7 runs (4 atoms): from 7 s (324 k-points, 2 steps) to 24 s (324 k-points, 8 steps) on 4 vCPUs, summing to 84 s.", "r²SCAN+rVV10 relaxation (112 atoms, 2×2×2 k-mesh, 8 steps): 9.1 min on 16 vCPUs (Intel Xeon).", "r²SCAN+rVV10 single point with band energies, 11 runs (4 atoms): from 2 s (324 k-points, bands at 38 k-points) to 5 s (324 k-points, bands at 62 k-points) on 4 vCPUs, summing to 39 s.", "r²SCAN+rVV10 single point with band energies (112 atoms, 1 k-point, bands at 33 k-points): 4.9 min on 16 vCPUs (Intel Xeon).", "The learned potential PET-MAD, first guess at the structure, which DFT may not use (4 atoms): 9 s on 4 vCPUs (Intel Xeon).", "The learned potential PET-MAD, relaxations of the shaken end members, with the choice of their supercell (112 atoms): 49 s on 4 vCPUs (Intel Xeon).", "HSE06 single point with band energies, 4 runs (4 atoms, bands at 6 k-points): from 10 s (28 k-points) to 68 s (256 k-points) on 16 vCPUs (Intel Xeon), summing to 2.0 min.", "icet and the learned potential PET-MAD, search for a special quasirandom structure, and its relaxation to start DFT from (112 atoms): 5.1 min on 4 vCPUs (AMD EPYC).", "r²SCAN+rVV10 relaxation, unconverged, 2 runs (112 atoms, 2×2×2 k-mesh, 15 steps): 14 to 16 min each on 16 vCPUs.", "r²SCAN+rVV10+SOC single point with band energies, 2 runs (4 atoms, 28 k-points, bands at 6 k-points): 5 to 13 s each on 4 vCPUs (Intel Xeon).", "HSE06 single point with unfolded bands (112 atoms, 1 k-point, bands at 5 k-points): 12 min on 16 vCPUs (AMD EPYC).", "Together these used 16 vCPU-hours.", "Its runs, timed or not, include those on its pure end members."]}}